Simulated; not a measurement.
{"formula": "GeN2", "space_group": "Pa-3", "property": "lattice thermal conductivity", "of": {"temperature_K": 600}, "method": {"name": "the phonons' Boltzmann equation with three-phonon, four-phonon and isotope scattering, and wave-like tunnelling between branches, on forces from r²SCAN", "program": "The DFT code, phono3py 4.13 and FourPhonon 1.3, with our own scripts for the force constants", "known_error": "In our test of r²SCAN near 300 K on 44 crystals that are bonded in three dimensions, it lay typically 13% above single crystals' measured values and 50% above polycrystals', and one in ten was off by a factor of 2."}, "notes": ["The conductivity is a mean over directions, for the perfect lattice as it is at 0 K, whether or not that survives to this temperature.", "The force constants were fitted to the forces in 62 randomly displaced supercells, with Born charges found by perturbation theory with r²SCAN.", "The strongest bonds set the cubic forces' share, which says little of a loosely held atom.", "The carriers' medians are weighted by the heat that each mode carries, and that of the free path needn't be the product of the other two. These medians follow whichever modes still carry the heat, so more scattering can raise them.", "Branches are counted from the lowest at each wavevector.", "The phonons' mesh has 729 wavevectors, and a listed mode's share of the heat is that of all its equivalent wavevectors together. The modes nearest Γ also stand for the longer waves that the mesh misses, so their shares, and those of the lowest frequencies, depend on the mesh.", "Tunnelling between branches is in the conductivity, and is left out of the shares of the heat and of the medians.", "The grains' walls are taken to scatter every phonon.", "Wavevectors q are in the reciprocal axes of the conventional cell.", "The remaining notes are on the crystal's structure and ground state.", "The gap in r²SCAN is typically 20 to 30% too narrow, by our tests."], "structure": {"cell": {"a": 4.678}, "sites": [["Ge", "4a", 0, 0, 0], ["N", "8c", 0.4103, 0.4103, 0.4103]], "relaxed_in": "r²SCAN", "starting_structure": "a calculated one from the Open Quantum Materials Database"}, "values": {"conductivity_W_per_m_K": 33, "isotopically_pure_conductivity_W_per_m_K": 34, "conductivity_in_100_nm_grains_W_per_m_K": 16, "frequency_below_which_heat_is_carried_in_100_nm_grains_cm-1": {"50%": 181, "90%": 383}, "percent_of_heat_by_the_lowest_three_branches_in_100_nm_grains": 62, "lattice_thermal_diffusivity_mm2_per_s": 7.9, "isochoric_heat_capacity_MJ_per_m3_K": 4.16, "heat_carriers": {"median_free_path_nm": 100, "median_speed_km_per_s": 6.1, "median_lifetime_ps": 17, "percent_of_heat_capacity_that_carries_half_the_heat": 0.43}, "frequency_below_which_heat_is_carried_cm-1": {"50%": 109, "90%": 316}, "percent_of_heat_by_frequency_cm-1": {"0 to 100": 39, "100 to 150": 23, "150 to 200": 15, "200 to 250": 6, "250 to 300": 5, "300 to 350": 5, "350 to 400": 2, "over 400": 5}, "percent_of_heat_by_branch": {"1": 22, "2": 37, "3": 21, "4": 1, "5": 2, "6": 0, "7 to 36": 16}, "modes_that_carry_the_most_heat": [{"branch": 1, "at": "q = (1/9, 0, 0)", "equivalent_wavevectors": 6, "frequency_cm-1": 51, "speed_km_per_s": 6.3, "lifetime_ps": 150, "percent_of_heat": 11.0}, {"branch": 2, "at": "q = (1/9, 0, 0)", "equivalent_wavevectors": 6, "frequency_cm-1": 51, "speed_km_per_s": 6.3, "lifetime_ps": 140, "percent_of_heat": 10.4}, {"branch": 2, "at": "q = (1/9, 1/9, 0)", "equivalent_wavevectors": 12, "frequency_cm-1": 72, "speed_km_per_s": 6.2, "lifetime_ps": 71, "percent_of_heat": 8.8}, {"branch": 3, "at": "q = (1/9, 1/9, 0)", "equivalent_wavevectors": 12, "frequency_cm-1": 108, "speed_km_per_s": 9.2, "lifetime_ps": 18, "percent_of_heat": 4.8}, {"branch": 3, "at": "q = (2/9, 1/9, 1/9)", "equivalent_wavevectors": 24, "frequency_cm-1": 182, "speed_km_per_s": 8.5, "lifetime_ps": 12, "percent_of_heat": 4.0}, {"branch": 3, "at": "q = (1/9, 1/9, 1/9)", "equivalent_wavevectors": 8, "frequency_cm-1": 134, "speed_km_per_s": 9.4, "lifetime_ps": 23, "percent_of_heat": 3.9}, {"branch": 3, "at": "q = (1/9, 0, 0)", "equivalent_wavevectors": 6, "frequency_cm-1": 73, "speed_km_per_s": 9.1, "lifetime_ps": 21, "percent_of_heat": 3.3}, {"branch": 2, "at": "q = (2/9, 1/9, 0)", "equivalent_wavevectors": 12, "frequency_cm-1": 109, "speed_km_per_s": 5.5, "lifetime_ps": 32, "percent_of_heat": 2.5}], "heat_capacity_weighted_anharmonic_linewidth_percent_of_frequency": 1.3, "cubic_forces_at_classical_thermal_displacements_percent_of_harmonic": 13, "four_phonon_percent_of_heat_carrying_phonons_scattering": 4, "tunnelling_percent_of_conductivity": 1}, "ground_state": {"method": "r²SCAN", "program": "dft", "energy_above_hull_meV_per_atom": 325, "magnetic_order": "none"}, "notes_on_the_results": {"notes": ["The conductivity would be 5% higher without four-phonon scattering, and 1% higher in the relaxation-time approximation.", "Our own correction for the longest sound waves, which phono3py's mesh samples poorly, gives 17% of the conductivity.", "By the fitted force constants, the lowest optical mode at Γ is 227 cm⁻¹, with 94% of its kinetic energy on Ge; and the lowest mode of the waves that double the cell, at X, is 181 cm⁻¹, moving the atoms mostly across the wavevector, with 87% of its kinetic energy on Ge and 13% on N.", "A separate calculation of its harmonic spectrum, by frozen waves, found no imaginary mode at its own wavevectors."]}, "run_times": {"this_property": ["Drawing of randomly displaced supercells: 2 s on 4 vCPUs (AMD EPYC).", "r²SCAN single point, 14 runs (60 atoms): from 8 s to 13 s (both of those: 9 k-points) on 16 vCPUs (AMD EPYC), summing to 2.2 min.", "r²SCAN single point, 52 runs: from 8 s (36 atoms, 2×2×2 k-mesh) to 40 s (60 atoms, 2×2×2 k-mesh) on 4 vCPUs, summing to 14 min.", "r²SCAN DFPT permittivity and Born charges with their ground state (12 atoms, 5×5×5 k-mesh, further k-points of its own for the field's response): 14 s on 4 vCPUs (Intel Xeon Platinum 8259CL).", "phono3py and FourPhonon, phonon Boltzmann transport with three-phonon scattering and randomly sampled four-phonon processes, after a fit of force constants to given forces (12 atoms, 729 three-phonon q-points): 93 s on 16 vCPUs (Intel Xeon).", "Together these used 2.0 vCPU-hours."]}}